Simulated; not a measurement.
{"formula": "YC", "space_group": "C2/m", "property": "orbital make-up of the electronic states", "method": {"name": "r²SCAN+rVV10, with Löwdin's projections of the states", "program": "our DFT code", "known_error": "In our tests on 61 crystals, our DFT code and VASP agreed within 0.05 eV on a centre and 1 point on a share nine times in ten, but another choice of orbitals often changes a share by 10 to 60% of itself, and typically moves a centre by 0.1 eV, or by 0.3 for an early metal's d and 0.7 for a metal's p."}, "notes": ["Our DFT code projects the states on free atoms' orbitals, made orthogonal by Löwdin's method, and our own script averages over energy, so counts and shares are approximate.", "A shell's centre is the mean energy of the middle 80% of its filled states, over all its element's atoms, and its marks are the means around their 10% and 90% points. Its count includes its share of the bonds, so a formally empty shell has one too.", "Energies are from the Fermi level, and states are counted down to −17 eV. A shell may have gaps between its marks, so its centre is a mean and needn't be a level. Weight in a distant band can pull a mark far out, and the centre too.", "Densities of states are of both spins, and are converged to about 5%, except beside narrow peaks and in dips. Those at the Fermi level are averaged over about 0.1 eV, so beside a steep edge they take in its tail.", "The rest of the states lies in shells that aren't named, such as most elements' outer s, or in no orbital, as between the atoms. Most metals' empty p shells aren't projected on, so their neighbours' counts and shares take in part of that weight.", "The d shell of Y is wide enough to take in part of the neighbours' states, so its weight in the filled states and at the Fermi level can be too high."], "caution": "The crystal's structure or ground state is in some doubt; see the notes after the results.", "structure": {"cell": {"a": 12.123, "b": 3.529, "c": 8.871, "beta": 131.07}, "sites": [["Y", "4i", 0.0633, 0, 0.367], ["Y", "4i", 0.2999, 0, 0.8879], ["C", "4i", 0.3798, 0, 0.2062], ["C", "4i", 0.4241, 0, 0.4012]], "relaxed_in": "r²SCAN+rVV10", "starting_structure": "a calculated one from the Open Quantum Materials Database"}, "values": {"filled_shells": {"Y 4d": {"electrons_per_atom": 1.9, "centre_eV": -2.48, "lower_mark_eV": -8.1, "upper_mark_eV": -0.3}, "C 2p": {"electrons_per_atom": 3.2, "centre_eV": -5.03, "lower_mark_eV": -11.3, "upper_mark_eV": -1.5}}, "states_at_the_fermi_level_per_eV_per_atom": 0.48, "mean_states_per_eV_per_atom_in_ranges_from_the_fermi_level": {"−1.5 to 0 eV": 0.45, "−0.3 to 0 eV": 0.45, "0 to 0.3 eV": 0.51, "0 to 1.5 eV": 0.43}, "shares_at_the_fermi_level_percent": {"Y 4d": 73, "C 2p": 14, "the rest": 13}, "states_at_the_fermi_level_per_eV_per_atom_of_its_element": {"Y 4d": 0.7, "C 2p": 0.13}}, "ground_state": {"method": "r²SCAN+rVV10", "program": "our DFT code", "energy_above_hull_meV_per_atom": 107, "magnetic_order": "ferromagnetic", "kind_of_order_is_decided_in_this_method": false}, "notes_on_the_results": {"notes": ["Within 1.5 eV of the Fermi level the density of states, per eV and atom and averaged over about 0.1 eV, is highest (0.52) at −0.85 eV. Within 1.5 eV of the Fermi level it is lowest (0.35) at −0.55 eV.", "The remaining notes are on the crystal's structure and ground state.", "The magnetic order is undecided, since no order with opposed spins was tried. DFT often gives a metal weak moments that the real one lacks, so this one's may not be real."]}, "run_times": {"this_property": ["Our DFT code, r²SCAN+rVV10 single point with density of states (8 atoms, 11×11×11 k-mesh, 20×20×20 k-mesh for the density of states, spin-polarised): 3.0 min on 16 vCPUs (AMD EPYC)."]}}